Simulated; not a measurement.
{"formula": "Cs2NaCrBr6", "space_group": "P-3m1", "property": "band gap", "method": {"name": "HSE06, without phonons or spin–orbit coupling", "program": "dft", "known_error": "In our tests on 44 magnetic insulators of 3d metals, HSE06 missed the measured gap, mostly an edge of absorption, by 0.7 eV on average, and was usually too wide."}, "notes": ["Whether the gap is direct is judged in the zone of the magnetic cell, which is twice as large as the crystal's primitive cell and folds its bands.", "Excitations within a partly filled d shell can absorb light far below this gap.", "The remaining notes are on the crystal's structure and ground state.", "r²SCAN+U+rVV10 can choose the wrong magnetic order, or give one to a crystal that really has none."], "values": {"band_gap_eV": 3.09, "gap_type": "indirect", "least_direct_gap_eV": 3.19, "sizes_of_the_largest_moments_within_atomic_spheres_μB": {"Cr": 2.95}}, "structure": {"cell": {"a": 7.485, "c": 6.69}, "sites": [["Cs", "2d", "1/3", "2/3", 0.2581], ["Na", "1a", 0, 0, 0], ["Cr", "1b", 0, 0, 0.5], ["Br", "6i", 0.1616, 0.8384, 0.7154]], "relaxed_in": "r²SCAN+U+rVV10 (U = 1 eV on Cr)", "starting_structure": "a calculated one, made by putting other elements into a structure from the Materials Project or the Crystallography Open Database and relaxing it with the learned potential PET-OMat"}, "ground_state": {"method": "r²SCAN+U+rVV10", "program": "dft", "energy_above_hull_meV_per_atom": 6, "band_gap_eV": 2.19, "magnetic_order": "antiferromagnetic"}, "run_times": {"this_property": ["HSE06 single point with band energies (20 atoms, 16 k-points, bands at 4 k-points, spin-polarised): 91 s on 32 vCPUs (Intel Xeon)."]}}